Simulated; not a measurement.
{"formula": "RbTlCdCl6", "space_group": "P312", "property": "electric field gradients and quadrupole couplings", "method": {"name": "r²SCAN+rVV10", "program": "dft", "known_error": "In our tests on 74 crystals, 83 quadrupole couplings of various elements lay typically 10% from the measured ones, and within 25% four times in five, though small ones can be far off."}, "notes": ["The gradients are for atoms at rest. Vzz is the tensor's principal value of largest size. A coupling is the size of eQVzz/h, for the isotope's tabulated quadrupole moment Q (Stone, IAEA, INDC(NDS)-0833, 2021).", "Spin–orbit coupling is left out, which can move the gradients at and beside Tl. In our tests it moved some heavy elements' by next to nothing, and Bi's in Bi₂Se₃ by over half.", "We haven't compared a gradient at Tl with measurement, so the known error doesn't cover it.", "The remaining notes are on the crystal's structure and ground state.", "The gap of a halide in r²SCAN+rVV10 is typically 25 to 35% too narrow, by our tests."], "caution": "Some of these results are doubtful; see the notes after them.", "values": {"sites": {"Rb": {"Vzz_1e21_V_per_m2": -1.87, "asymmetry": 0.0, "isotope": "87Rb", "quadrupole_coupling_size_MHz": 6.05, "highest_NQR_line_MHz": 3.03}, "Tl": {"Vzz_1e21_V_per_m2": -0.3, "asymmetry": 0.0}, "Cd": {"Vzz_1e21_V_per_m2": 0.26, "asymmetry": 0.0}, "Cl": {"Vzz_1e21_V_per_m2": 10.9, "asymmetry": 0.96, "Vzz_axis": "towards a neighbouring Tl", "isotope": "35Cl", "quadrupole_coupling_size_MHz": 21.5, "highest_NQR_line_MHz": 12.3}}}, "structure": {"cell": {"a": 6.77, "c": 7.071}, "sites": [["Rb", "1a", 0, 0, 0], ["Tl", "1d", "1/3", "2/3", 0.5], ["Cd", "1f", "2/3", "1/3", 0.5], ["Cl", "6l", 0.0026, 0.3736, 0.2864]], "relaxed_in": "r²SCAN+rVV10", "starting_structure": "a calculated one from the Alexandria database"}, "ground_state": {"method": "r²SCAN+rVV10", "program": "dft", "energy_above_hull_meV_per_atom": 16, "magnetic_order": "none"}, "notes_on_the_results": {"notes": ["By Löwdin's projections, Cl's p orbital along the axis of Vzz holds 1.71 electrons, and the two across it 1.92 each on average. These counts move charge from anions to cations, so they compare only between sites with like neighbours, and to about 0.03 electron. In our tests such counts followed large changes of a gradient, but not always those of about 10%.", "Where the asymmetry is near 1, Vzz's sign and axis say little."]}, "run_times": {"this_property": ["r²SCAN+rVV10 single point with electric field gradients (9 atoms, 150 k-points): 23 s on 4 vCPUs (Intel Xeon).", "r²SCAN+rVV10 single point (9 atoms, 150 k-points): 27 s on 4 vCPUs (Intel Xeon).", "Together these used 3.3 vCPU-minutes."]}}